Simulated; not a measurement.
{"formula": "Ba3SnO5", "space_group": "I4/mcm", "property": "Seebeck coefficient against doping and temperature", "of": {"carriers": "electrons"}, "method": {"name": "Boltzmann equation at a constant relaxation time, on HSE06's bands with spin–orbit coupling, as our own script fitted them to its levels and r²SCAN's", "program": "The DFT code and BoltzTraP2 26.3.1", "known_error": "In our only tests with gaps over 1 eV in r²SCAN, on three oxides and TiCoSb, whose gaps reach 2.2 eV, it fell short of all 14 measured coefficients, typically by a third."}, "notes": ["BoltzTraP2 interpolated the bands from 339 k-points that symmetry leaves distinct, and misses further points near the edges by about 1 meV.", "Each mass is that of one parabolic band with as many electrons and the same conductivity or Seebeck coefficient.", "The values without an axis are for grains of all orientations side by side.", "While one sign of carrier conducts, the coefficient depends on how the relaxation time changes with energy, and not on its length. The second set of values has scattering in proportion to the density of states, which in doped crystals missed measurements by more, nearly always falling short, and sometimes had the wrong sign.", "The highest power factor is sought among the dopings of 10¹⁷ to 10²¹ per cm³ that give the coefficient the carriers' own sign, and leave the Fermi level within 0.5 eV of the gap.", "Doping only moves the Fermi level in the static crystal's bands, which is crude at 10²¹ per cm³. Phonon drag and polarons are left out, and whether the crystal can be so doped or so heated isn't calculated.", "The remaining notes are on the crystal's structure and ground state.", "The gap of an oxide of Zn, Cd, In or tetravalent Sn in r²SCAN is often half the real one."], "caution": "Some of these results are doubtful; see the notes after them.", "structure": {"cell": {"a": 7.317, "c": 12.409}, "sites": [["Ba", "4a", 0, 0, 0.25], ["Ba", "8h", 0.1812, 0.6812, 0], ["Sn", "4b", 0, 0.5, 0.25], ["O", "4c", 0, 0, 0], ["O", "16l", 0.1474, 0.6474, 0.3481]], "relaxed_in": "r²SCAN", "starting_structure": "a calculated one from the Alexandria database"}, "values": {"net_doping_per_cm3": [1e+18, 1e+19, 1e+20, 1e+21], "seebeck_coefficient_microvolt_per_K": {"300 K": [-388, -199, -62, null], "600 K": [-480, -285, -116, null], "900 K": [-534, -338, -157, null]}, "seebeck_coefficient_with_scattering_by_density_of_states_microvolt_per_K": {"300 K": [-337, -155, -37, null], "600 K": [-427, -234, -75, null], "900 K": [-479, -284, -108, null]}, "seebeck_coefficient_by_axis_microvolt_per_K": {"a": {"300 K": [-388, -199, -62, null], "600 K": [-480, -285, -115, null], "900 K": [-534, -338, -157, null]}, "c": {"300 K": [-388, -199, -63, null], "600 K": [-480, -285, -116, null], "900 K": [-534, -338, -157, null]}}, "conductivity_over_relaxation_time_1e18_per_ohm_m_s": {"300 K": [0.062, 0.61, 5.7, null], "600 K": [0.059, 0.59, 5.5, null], "900 K": [0.056, 0.56, 5.3, null]}, "conductivity_over_relaxation_time_by_axis_1e18_per_ohm_m_s": {"a": {"300 K": [0.057, 0.57, 5.2, null], "600 K": [0.055, 0.54, 5.1, null], "900 K": [0.052, 0.51, 4.9, null]}, "c": {"300 K": [0.071, 0.71, 6.5, null], "600 K": [0.068, 0.67, 6.3, null], "900 K": [0.064, 0.64, 6.1, null]}}, "fermi_level_above_the_conduction_band_bottom_eV": {"300 K": [-0.05, 0.02, 0.17, null], "600 K": [-0.16, -0.03, 0.15, null], "900 K": [-0.29, -0.1, 0.12, null]}, "conductivity_mass_in_electron_masses": {"300 K": [0.45, 0.46, 0.5, null], "600 K": [0.48, 0.48, 0.51, null], "900 K": [0.5, 0.51, 0.53, null]}, "seebeck_mass_in_electron_masses": {"300 K": [0.44, 0.44, 0.46, null], "600 K": [0.45, 0.45, 0.46, null], "900 K": [0.46, 0.46, 0.47, null]}, "highest_power_factor_over_relaxation_time_1e10_W_per_m_K2_s": {"300 K": 2.7, "600 K": 7.4, "900 K": 13}, "doping_at_that_power_factor_per_cm3": {"300 K": 3e+19, "600 K": 7e+19, "900 K": 1e+20}, "seebeck_coefficient_at_that_power_factor_microvolt_per_K": {"300 K": -131, "600 K": -137, "900 K": -139}, "gap_of_these_bands_eV": 2.88}, "ground_state": {"method": "r²SCAN", "program": "dft", "energy_above_hull_meV_per_atom": 111, "magnetic_order": "none"}, "notes_on_the_results": {"notes": ["The bands are r²SCAN's, corrected by a fit to HSE06's own levels at 35 k-points. Near the edges the fit misses a point that is left out of it by about 1 meV, on average.", "The bands have a gap of 2.88 eV, against a gap of 1.94 eV in r²SCAN with spin–orbit coupling.", "Within 0.3 eV of their bottom, the conduction bands have minima at Γ (one valley).", "A null Seebeck coefficient at one doping is where the Fermi level would lie over 0.5 eV beyond the gap, which wasn't calculated."]}, "run_times": {"this_property": ["r²SCAN+SOC single point with band energies, 8 runs (18 atoms, 32 k-points): from 7 s (bands at 4 k-points) to 69 s (bands at 83 k-points) on 16 vCPUs, summing to 3.9 min.", "Gaussian-process model of a hybrid's correction to the bands, 3 runs: 2 s each on 4 vCPUs (AMD EPYC), summing to 6 s.", "HSE06+SOC single point with band energies, 3 runs (18 atoms, 16 k-points, light settings): from 1.8 min (bands at 12 k-points) to 2.8 min (bands at 9 k-points) on 32 vCPUs (Intel Xeon), summing to 6.5 min.", "BoltzTraP2, band interpolation and Boltzmann transport (18 atoms, 8 bands, 339 irreducible k-points): 5 s on 4 vCPUs (AMD EPYC).", "BoltzTraP2, band interpolation and search for valleys (18 atoms, 8 bands, 339 irreducible k-points): 3 s on 4 vCPUs (AMD EPYC).", "Together these used 4.5 vCPU-hours."]}}